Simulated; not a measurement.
{"formula": "LaCrO4Cl", "space_group": "C2/m", "property": "refractive index and optical absorption", "method": {"name": "r²SCAN by independent particles, moved to HSE06's gap, without excitons, local fields, phonons or spin–orbit coupling", "program": "dft", "known_error": "In our tests on 54 crystals with direct gaps over 1.2 eV, it missed the refractive index measured below the gap by 3% on average, while Abbe numbers were about a quarter too high, and absorption near the edge was often only half the measured."}, "notes": ["r²SCAN misplaces the f levels of La, so the transitions from or to them are unreliable.", "The chromate ion also absorbs light below this gap, by an excitation within the ion, so the gap is no edge of absorption. The onsets and the Abbe number are then too high, and the index too low.", "The onsets share the error of HSE06's gap. We have no test on chromates, and in our tests on 35 oxides of other early transition metals with wide gaps, HSE06 lay 1.0 eV above the measured edge of absorption on average.", "Coordinates of k are in the reciprocal axes of the conventional cell.", "The remaining notes are on the crystal's structure and ground state.", "The gap in r²SCAN is typically 20 to 30% too narrow, by our tests."], "values": {"refractive_index_at_long_wavelengths": 2.03, "electronic_permittivity": 4.11, "refractive_index_at_589_nm": 2.12, "refractive_index_at_589_nm_by_polarisation": {"along b": 2.01, "along c": 2.15, "perpendicular to the bc plane": 2.19}, "birefringence_at_long_wavelengths": 0.157, "birefringence_at_589_nm": 0.18, "abbe_number": 15, "onset_of_direct_absorption_at_1_per_μm_eV": 3.42, "onset_above_band_gap_eV": 0.55, "onset_of_direct_absorption_at_10_per_μm_eV": 3.68, "direct_absorption_at_589_nm_per_μm": 0, "efficiency_of_an_ideal_solar_cell_0.5_μm_thick_by_direct_absorption_percent": 1.8}, "structure": {"cell": {"a": 10.295, "b": 7.448, "c": 6.84, "beta": 104.2}, "sites": [["La", "4i", 0.2257, 0, 0.1276], ["Cr", "4i", 0.3631, 0, 0.7373], ["Cl", "4i", 0.0216, 0, 0.7603], ["O", "4i", 0.2863, 0, 0.501], ["O", "4i", 0.477, 0, 0.2388], ["O", "8j", 0.1821, 0.3253, 0.1421]], "relaxed_in": "r²SCAN", "starting_structure": "a calculated one from the Alexandria database"}, "ground_state": {"method": "r²SCAN", "program": "dft", "energy_above_hull_meV_per_atom": 0, "magnetic_order": "none"}, "notes_on_the_results": {"notes": ["Every transition is moved up by 0.94 eV, which makes the least direct gap 3.15 eV, as in HSE06. The band gap in HSE06 is 2.87 eV, and without phonons nothing is absorbed between the two.", "The transition across r²SCAN's least direct gap, at a point near k = (0.11, 0.25, 0), is forbidden or nearly so: its Kane energy 2|p|²/m is under 0.01 eV. No transition at that point up to 3.0 eV higher has a mean Kane energy of 1 eV.", "Some polarisation reaches 1 per μm at 3.33 eV, and at 3.45 eV all of them do, a spread of 0.11 eV. The first polarisation lies at 5° from a and the last at 33° from c, 77° apart.", "Up to 10 eV, the mean ε₂, smoothed by 0.1 eV, has peaks of 4.1 at 4.6 eV, 5.4 at 6.0 eV, 5.4 at 7.9 eV and 4.6 at 9.6 eV.", "Sunlight (AM1.5G) offers 2.6 mA/cm² above the band gap of 2.87 eV, of which a film 500 nm thick on a mirror, with no reflection at its front, absorbs 0.8 by direct transitions. With only the radiative loss of a perfect absorber with that gap, a film's efficiency would be 1.8%."]}, "run_times": {"this_property": ["HSE06 single point with band energies (14 atoms, 45 k-points, bands at 6 k-points): 13 s on 16 vCPUs (AMD EPYC).", "r²SCAN single point with independent-particle optics (14 atoms, 75 k-points, 141 bands, k·p interpolation between the k-points): 59 s on 4 vCPUs (AMD EPYC).", "r²SCAN single point with independent-particle optics (14 atoms, 75 k-points, 1 k-point for the optics, 57 empty bands): 19 s on 4 vCPUs (AMD EPYC).", "Together these used 8.7 vCPU-minutes."]}}